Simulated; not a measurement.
{"formula": "C12H17NO3", "space_group": "P-1", "property": "relaxed structure and formation energy", "method": {"name": "r²SCAN+rVV10", "program": "dft", "known_error": "On molecular and organic crystals with hydrogen in our tests, none with a Hubbard U, it put 14 formation energies 0.1 eV per atom below their measured enthalpies, and made volumes 5% too small, on average. Its competing phases and elements may have used any of our builds. Put on one zero, their energies agreed within 0.13 meV per atom in nine of ten, but about one magnetic run in fifty ended in another state."}, "notes": ["The hull is built from a list of measured and predicted phases of these elements, in the same method. Most of those were relaxed by a learned potential and then loosely by DFT, which in a few left the potential's cell as it was.", "The formation energy leaves out zero-point energy, which matters with so much hydrogen, and in our tests those of compounds rich in N–H bonds lay 0.06 to 0.19 eV per atom below their measured enthalpies.", "The cohesive energy is relative to free atoms, and not to free molecules.", "An organic compound can lie far above the hull and still keep, since its bonds change only over high barriers.", "The groups are judged by their atoms' distances, and leave out bonds to metals.", "A label such as C1 counts that element's sites, in the structure's order.", "The formation energy is relative to graphite, H₂ molecules, O₂ molecules and N₂ molecules.", "Our list of phases has no other structure of this formula, so none was compared.", "In a crystal of molecules, the gap in r²SCAN+rVV10 was typically 35 to 45% narrower than by G₀W₀ in our tests."], "structure": {"cell": {"a": 6.949, "b": 7.587, "c": 10.309, "alpha": 79.31, "beta": 80.2, "gamma": 80.43}, "sites": [["C", "2i", 0.0079, 0.2497, 0.4327], ["C", "2i", 0.04, 0.6905, 0.7983], ["C", "2i", 0.0735, 0.9755, 0.1788], ["C", "2i", 0.0659, 0.4576, 0.2302], ["C", "2i", 0.1462, 0.7542, 0.6584], ["C", "2i", 0.1341, 0.1632, 0.1629], ["C", "2i", 0.1785, 0.3296, 0.3358], ["C", "2i", 0.2409, 0.2185, 0.0216], ["C", "2i", 0.2884, 0.1802, 0.255], ["C", "2i", 0.3109, 0.4041, 0.408], ["C", "2i", 0.3824, 0.008, 0.3323], ["C", "2i", 0.4335, 0.272, 0.0366], ["H", "2i", 0.0359, 0.4357, 0.7261], ["H", "2i", 0.0243, 0.9199, 0.2821], ["H", "2i", 0.0491, 0.0156, 0.8769], ["H", "2i", 0.0496, 0.6618, 0.4934], ["H", "2i", 0.0588, 0.1181, 0.4877], ["H", "2i", 0.1384, 0.6512, 0.8741], ["H", "2i", 0.1615, 0.5194, 0.1445], ["H", "2i", 0.1588, 0.3314, 0.9622], ["H", "2i", 0.194, 0.8794, 0.1395], ["H", "2i", 0.1942, 0.8863, 0.6484], ["H", "2i", 0.2774, 0.658, 0.6361], ["H", "2i", 0.2739, 0.1073, 0.9636], ["H", "2i", 0.2745, 0.9324, 0.3987], ["H", "2i", 0.3949, 0.589, 0.2443], ["H", "2i", 0.4649, 0.9198, 0.2632], ["H", "2i", 0.4849, 0.0382, 0.3915], ["H", "2i", 0.4935, 0.5939, 0.3894], ["O", "2i", 0.3329, 0.3342, 0.5244], ["O", "2i", 0.4373, 0.6795, 0.0512], ["O", "2i", 0.4533, 0.2558, 0.1647], ["N", "2i", 0.3974, 0.5463, 0.3432]], "relaxed_in": "r²SCAN+rVV10", "before_relaxation": {"source": "a measured one from the Crystallography Open Database", "space_group": "P-1", "cell": {"a": 7.066, "b": 7.821, "c": 10.46, "alpha": 79.67, "beta": 80.47, "gamma": 81.58}, "sites": [["C", "2i", 0.0143, 0.254, 0.4273], ["C", "2i", 0.0303, 0.6926, 0.7993], ["C", "2i", 0.0736, 0.9827, 0.1799], ["C", "2i", 0.0779, 0.4509, 0.2272], ["C", "2i", 0.1362, 0.7508, 0.6623], ["C", "2i", 0.1373, 0.1653, 0.1632], ["C", "2i", 0.185, 0.3289, 0.332], ["C", "2i", 0.2432, 0.2168, 0.0243], ["C", "2i", 0.2885, 0.1827, 0.2536], ["C", "2i", 0.3163, 0.4028, 0.403], ["C", "2i", 0.377, 0.0174, 0.332], ["C", "2i", 0.4339, 0.2662, 0.0386], ["H", "2i", 0.003, 0.455, 0.7342], ["H", "2i", 0.027, 0.937, 0.274], ["H", "2i", 0.029, 0.01, 0.872], ["H", "2i", 0.035, 0.668, 0.5044], ["H", "2i", 0.057, 0.134, 0.4786], ["H", "2i", 0.113, 0.66, 0.867], ["H", "2i", 0.165, 0.501, 0.1515], ["H", "2i", 0.171, 0.314, 0.975], ["H", "2i", 0.177, 0.898, 0.143], ["H", "2i", 0.182, 0.863, 0.653], ["H", "2i", 0.255, 0.664, 0.642], ["H", "2i", 0.267, 0.131, 0.973], ["H", "2i", 0.277, 0.954, 0.391], ["H", "2i", 0.397, 0.577, 0.253], ["H", "2i", 0.446, 0.94, 0.27], ["H", "2i", 0.47, 0.049, 0.379], ["H", "2i", 0.479, 0.583, 0.383], ["O", "2i", 0.3395, 0.3358, 0.5164], ["O", "2i", 0.4388, 0.6891, 0.0469], ["O", "2i", 0.4528, 0.2538, 0.1649], ["N", "2i", 0.3999, 0.5417, 0.3408]]}}, "values": {"formation_energy_eV_per_atom": -0.301, "energy_above_hull_meV_per_atom": 114, "cohesive_energy_eV_per_atom": 4.71, "band_gap_eV": 4.78, "gap_is_direct": true, "least_direct_gap_eV": 4.78, "density_g_per_cm3": 1.42, "volume_Å3_per_atom": 7.9, "magnetic_order": "none", "covalent_groups_of_non_metals_per_formula_unit": {"C12H17NO3": 1}, "dimensions_of_bonding": 0, "is_polar": false, "nearest_neighbours_Å": {"H–N": 1.01, "C–H": 1.09, "C–O": 1.21, "C–C": 1.5}, "neighbours": {"C1, C4, C5 and C8": "2 H at 1.09 Å (107 to 109° apart) and 2 C at 1.50 to 1.55 Å (C–C–C 94 to 107°)", "C2": "1 H at 1.09 Å and 3 C (2 at 1.54 and 1 at 1.55 Å)", "C3 and C11": "3 H at 1.09 Å and 1 C at 1.51 to 1.52 Å", "C6 and C7": "4 C at 1.51 to 1.58 Å", "C9": "1 O at 1.47 Å and 3 C (1 at 1.51, 1 at 1.55 and 1 at 1.58 Å)", "C10": "1 O at 1.24 Å, 1 N at 1.34 Å (O–C–N 123°) and 1 C at 1.51 Å", "C12": "2 O at 1.21 and 1.33 Å (121° apart) and 1 C at 1.50 Å", "H1, H2, H3, H4, H5, H6, H7, H8, H9, H10, H11, H12, H13, H15 and H16": "1 C at 1.09 Å", "H14 and H17": "1 N at 1.01 to 1.03 Å, facing 1 O at 1.82 to 1.97 Å (N–H···O 170 to 177°)", "O1 and O2": "1 C at 1.21 to 1.24 Å", "O3": "2 C at 1.33 and 1.47 Å (113° apart)", "N": "2 H at 1.01 and 1.03 Å (119° apart) and 1 C at 1.34 Å"}, "lowest_mixture_of_other_formulas": [{"formula": "CH4", "space_group": "I-43m", "share_of_atoms": 0.303, "formation_energy_eV_per_atom": -0.258, "structure_is_from": "the Materials Project"}, {"formula": "C", "share_of_atoms": 0.303}, {"formula": "NH3·H2O", "space_group": "Pbca", "share_of_atoms": 0.212, "formation_energy_eV_per_atom": -0.675}, {"formula": "H2O", "space_group": "R-3", "share_of_atoms": 0.182, "formation_energy_eV_per_atom": -1.067, "structure_is_from": "the Materials Project"}], "energy_above_that_mixture_meV_per_atom": 114}, "measured": ["Measured at an unlisted temperature: a = 7.066 Å, b = 7.821 Å, c = 10.460 Å, α = 79.67°, β = 80.47° and γ = 81.58° (Grytsai and Gorichko, Acta Crystallographica E, 2013; COD 2238231). The relaxed volume is 6.4% smaller. In the measured cell, the relaxed fractional coordinates put every atom but H within 0.10 Å of its measured place, and every H within 0.27 Å. A measured place of H is often rough, above all where it was found with X-rays, which hardly see H and put it too near the atom that it is bonded to."], "notes_on_the_results": {"notes": ["DFT reaches this structure both by itself and after a learned potential has taken the relaxation's first steps. No distortion of lower symmetry was looked for, except any that an order of spins or orbitals brings, so the crystal may be unstable against one.", "Its volume ends 6% smaller than in the measured structure from which it began. The calculation leaves out thermal and zero-point expansion.", "The strongest bonds, judged by their lengths, form separate C₁₂H₁₇O₃N groups, and the shortest contact between those is H–O at 1.82 Å. Between atoms other than H it is O–N at 2.85 Å.", "No moments survive from a start with parallel spins.", "The band gap is direct, at a point near k = (0.24, −0.35, 0.17). The valence bands are as high at Γ, to within 0.01 eV. Here k is in the reciprocal axes of the conventional cell."]}, "run_times": {"relaxation_and_ground_state": ["The learned potential PET-MAD, first guess at the structure, which DFT may not use (66 atoms): 26 s on 4 vCPUs (Intel Xeon).", "r²SCAN+rVV10 single point, 2 runs (66 atoms, 18 k-points, spin-polarised): 14 to 21 s each on 16 vCPUs (Intel Xeon).", "r²SCAN+rVV10 relaxation, 3 runs (66 atoms): from 17 s (18 k-points, 11 steps) to 40 s (90 k-points, 2 steps) on 16 vCPUs, summing to 89 s.", "r²SCAN+rVV10 single point with band energies, 2 runs (66 atoms, 18 k-points): 26 s (bands at 31 k-points) and 27 s (bands at 81 k-points) on 16 vCPUs (Intel Xeon).", "Together these used 49 vCPU-minutes."]}}